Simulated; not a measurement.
{"material": "amorphous Si₀.₇P₀.₃O₂.₁₅ on 4H-SiC", "family": "amorphous insulators on GaN and silicon carbide", "design": {"channel": "4H-SiC", "host": "Si", "guest": "P", "share": 0.3, "nitrogen": 0}, "what": "one periodic stack of amorphous Si₀.₇P₀.₃O₂.₁₅ and 4H-SiC(0001), with two interfaces", "formula": "C120H24O83P10Si143", "method": "Quenched from the melt with the learned potential PET-MAD, and partly relaxed in r²SCAN with the channel's inner planes held. The barriers use this stack's line-up, HSE06 edges for the channel, and dielectric-dependent PBE0 edges for the vibrating glass. The channel is two mirrored halves, whose backs are capped with hydrogen and face each other across a gap.", "check_against_measurements": {"summary": "Barriers for holes were compared with 18 photoemission values from three groups, mostly of simple oxides on GaN. A change of insulator within one group's values was 0.63 eV off, against 1.03 eV for predicting no change, but among the metal oxides alone it was hardly better than predicting no change. Barriers for electrons failed the same check (1.6 eV off, no better than no change), and oxynitrides, the interface's own dipole and the other properties are unchecked.", "properties": {"barrier for holes": {"bar": "missed, with an error in a change of 0.63 eV, where 0.5 was allowed and predicting no change gives 1.03", "least_change_taken_as_resolved": "0.65 eV"}}, "failed": {"barrier for electrons": "an error in a change of 1.63 eV, against a bar of 0.50 and 1.60 for predicting no change"}}, "known_limit": "Against 12 measured cases on GaN and SiC, ten of this method's conduction edges were within about 0.8 eV, as often high as low. MgO's was about 3 eV too low, and that of an oxide of Al and Ti 1.5 eV too high. So a change in the barrier for electrons between insulators was no better than predicting none.", "caveats": ["By our own rule, a cell is partly crystallised if its cations' strongest Bragg peak is over half a perfect crystal's. Glassy ones have 0.15 to 0.4 of it, and some lie between.", "The hybrid's gaps of these glasses can miss those of real films by about 2 eV either way. Silica's is 9.9 eV against a measured 8.9 (Afanas'ev and Stesmans, 2000), and MgO's barriers on GaN are 2.3 eV for holes and 0.1 for electrons, against a measured 1.2 and 2.8 (Supardan and colleagues, 2019)."], "against_photoemission": "This very pair wasn't compared. In the check's SiO₂ on 4H-SiC, the insulator's conduction edge over the channel's valence edge is 0.13 eV above one group's measured value, and the barrier for holes is 0.88 eV above one group's measured value. This design may miss by another amount.", "quench_ps": 13.8, "partly_crystallised": false, "strongest_bragg_peak_of_the_cations": 0.274, "barriers_ev": {"electrons": 4.087, "holes": 2.148}, "r2scan_gap_at_one_k_point_ev": 2.803, "largest_force_left_ev_angstrom": 0.033, "structure_from_learned_potential": {"lattice_angstrom": [[9.228, 5.328, 0.0], [-9.228, 5.328, 0.0], [0.0, 0.0, 45.989]], "sites_fractional": [["Si", 0.006, 0.5046, 0.5967], ["Si", 0.1616, 0.8352, 0.5981], ["Si", 0.9923, 0.9977, 0.5931], ["Si", 0.1628, 0.3328, 0.5939], ["Si", 0.339, 0.67, 0.5968], ["Si", 0.3264, 0.1703, 0.5948], ["Si", 0.5004, 0.4986, 0.5936], ["Si", 0.6627, 0.842, 0.5939], ["Si", 0.4932, 0.0011, 0.5957], ["Si", 0.6564, 0.3229, 0.5969], ["Si", 0.8218, 0.6633, 0.5966], ["Si", 0.8345, 0.1707, 0.5977], ["C", 0.1706, 0.6728, 0.5834], ["C", 0.3263, 0.0017, 0.5831], ["C", 0.1602, 0.1649, 0.5808], ["C", 0.3326, 0.5005, 0.5823], ["C", 0.4951, 0.8366, 0.5812], ["C", 0.4971, 0.331, 0.5811], ["C", 0.6627, 0.6707, 0.5817], ["C", 0.8308, 0.0044, 0.5813], ["C", 0.665, 0.164, 0.5827], ["C", 0.829, 0.4969, 0.5851], ["C", 0.9932, 0.8284, 0.5831], ["C", 0.9981, 0.3358, 0.5822], ["Si", 0.168, 0.6685, 0.5418], ["Si", 0.3318, 0.9998, 0.5415], ["Si", 0.1657, 0.1663, 0.5403], ["Si", 0.3332, 0.5005, 0.541], ["Si", 0.4987, 0.8339, 0.5407], ["Si", 0.4997, 0.3324, 0.5406], ["Si", 0.6663, 0.6676, 0.5407], ["Si", 0.8328, 0.0014, 0.5406], ["Si", 0.6667, 0.1661, 0.5415], ["Si", 0.8324, 0.4991, 0.5421], ["Si", 0.9988, 0.8317, 0.5413], ["Si", 0.9991, 0.3336, 0.5412], ["C", 0.1667, 0.5, 0.5276], ["C", 0.3333, 0.8333, 0.5276], ["C", 0.1667, 1.0, 0.5276], ["C", 0.3333, 0.3333, 0.5276], ["C", 0.5, 0.6667, 0.5276], ["C", 0.5, 0.1667, 0.5276], ["C", 0.6667, 0.5, 0.5276], ["C", 0.8333, 0.8333, 0.5276], ["C", 0.6667, 1.0, 0.5276], ["C", 0.8333, 0.3333, 0.5276], ["C", 0.0, 0.6667, 0.5276], ["C", 0.0, 0.1667, 0.5276], ["Si", 0.1667, 0.5, 0.4864], ["Si", 0.3333, 0.8333, 0.4864], ["Si", 0.1667, 1.0, 0.4864], ["Si", 0.3333, 0.3333, 0.4864], ["Si", 0.5, 0.6667, 0.4864], ["Si", 0.5, 0.1667, 0.4864], ["Si", 0.6667, 0.5, 0.4864], ["Si", 0.8333, 0.8333, 0.4864], ["Si", 0.6667, 1.0, 0.4864], ["Si", 0.8333, 0.3333, 0.4864], ["Si", 0.0, 0.6667, 0.4864], ["Si", 0.0, 0.1667, 0.4864], ["C", 0.1667, 0.6667, 0.4727], ["C", 0.3333, 0.0, 0.4727], ["C", 0.1667, 0.1667, 0.4727], ["C", 0.3333, 0.5, 0.4727], ["C", 0.5, 0.8333, 0.4727], ["C", 0.5, 0.3333, 0.4727], ["C", 0.6667, 0.6667, 0.4727], ["C", 0.8333, 0.0, 0.4727], ["C", 0.6667, 0.1667, 0.4727], ["C", 0.8333, 0.5, 0.4727], ["C", 0.0, 0.8333, 0.4727], ["C", 0.0, 0.3333, 0.4727], ["Si", 0.1667, 0.6667, 0.4316], ["Si", 0.3333, 0.0, 0.4316], ["Si", 0.1667, 0.1667, 0.4316], ["Si", 0.3333, 0.5, 0.4316], ["Si", 0.5, 0.8333, 0.4316], ["Si", 0.5, 0.3333, 0.4316], ["Si", 0.6667, 0.6667, 0.4316], ["Si", 0.8333, 0.0, 0.4316], ["Si", 0.6667, 0.1667, 0.4316], ["Si", 0.8333, 0.5, 0.4316], ["Si", 0.0, 0.8333, 0.4316], ["Si", 0.0, 0.3333, 0.4316], ["C", 1.0, 0.5, 0.4181], ["C", 0.1667, 0.8333, 0.4181], ["C", 0.0, 0.0, 0.4181], ["C", 0.1667, 0.3333, 0.4181], ["C", 0.3333, 0.6667, 0.4181], ["C", 0.3333, 0.1667, 0.4181], ["C", 0.5, 0.5, 0.4181], ["C", 0.6667, 0.8333, 0.4181], ["C", 0.5, 1.0, 0.4181], ["C", 0.6667, 0.3333, 0.4181], ["C", 0.8333, 0.6667, 0.4181], ["C", 0.8333, 0.1667, 0.4181], ["Si", 1.0, 0.5, 0.3769], ["Si", 0.1667, 0.8333, 0.3769], ["Si", 0.0, 0.0, 0.3769], ["Si", 0.1667, 0.3333, 0.3769], ["Si", 0.3333, 0.6667, 0.3769], ["Si", 0.3333, 0.1667, 0.3769], ["Si", 0.5, 0.5, 0.3769], ["Si", 0.6667, 0.8333, 0.3769], ["Si", 0.5, 1.0, 0.3769], ["Si", 0.6667, 0.3333, 0.3769], ["Si", 0.8333, 0.6667, 0.3769], ["Si", 0.8333, 0.1667, 0.3769], ["C", 0.1667, 0.6667, 0.3632], ["C", 0.3333, 0.0, 0.3632], ["C", 0.1667, 0.1667, 0.3632], ["C", 0.3333, 0.5, 0.3632], ["C", 0.5, 0.8333, 0.3632], ["C", 0.5, 0.3333, 0.3632], ["C", 0.6667, 0.6667, 0.3632], ["C", 0.8333, 0.0, 0.3632], ["C", 0.6667, 0.1667, 0.3632], ["C", 0.8333, 0.5, 0.3632], ["C", 0.0, 0.8333, 0.3632], ["C", 0.0, 0.3333, 0.3632], ["H", 0.1667, 0.6667, 0.3399], ["H", 0.3333, 0.0, 0.3399], ["H", 0.1667, 0.1667, 0.3399], ["H", 0.3333, 0.5, 0.3399], ["H", 0.5, 0.8333, 0.3399], ["H", 0.5, 0.3333, 0.3399], ["H", 0.6667, 0.6667, 0.3399], ["H", 0.8333, 0.0, 0.3399], ["H", 0.6667, 0.1667, 0.3399], ["H", 0.8333, 0.5, 0.3399], ["H", 0.0, 0.8333, 0.3399], ["H", 0.0, 0.3333, 0.3399], ["Si", 0.0052, 0.5051, 0.998], ["Si", 0.164, 0.8339, 0.0017], ["Si", 0.999, 0.003, 0.9998], ["Si", 0.1662, 0.3286, 0.997], ["Si", 0.3363, 0.6828, 0.9991], ["Si", 0.3377, 0.1669, 0.0006], ["Si", 0.5031, 0.5015, 0.9985], ["Si", 0.6681, 0.839, 0.0015], ["Si", 0.507, 0.0042, 0.0028], ["Si", 0.6696, 0.3368, 0.0016], ["Si", 0.832, 0.6655, 0.9996], ["Si", 0.8314, 0.1662, 0.0011], ["C", 0.1665, 0.6681, 0.0142], ["C", 0.3361, 0.0, 0.0139], ["C", 0.1693, 0.1672, 0.0132], ["C", 0.3333, 0.5045, 0.0092], ["C", 0.5029, 0.8366, 0.0155], ["C", 0.5008, 0.3358, 0.0142], ["C", 0.6667, 0.6693, 0.013], ["C", 0.835, 0.0028, 0.0148], ["C", 0.6697, 0.1716, 0.0151], ["C", 0.8384, 0.503, 0.0137], ["C", 0.997, 0.8348, 0.013], ["C", 0.0019, 0.3345, 0.0114], ["Si", 0.1663, 0.6663, 0.0549], ["Si", 0.3339, 0.0001, 0.0551], ["Si", 0.1671, 0.167, 0.0545], ["Si", 0.3331, 0.5007, 0.0533], ["Si", 0.5001, 0.8333, 0.0557], ["Si", 0.4999, 0.3339, 0.0549], ["Si", 0.6665, 0.6669, 0.0545], ["Si", 0.8338, 0.0004, 0.0553], ["Si", 0.6674, 0.1678, 0.0557], ["Si", 0.835, 0.5008, 0.0547], ["Si", 0.9988, 0.8333, 0.0546], ["Si", 0.0006, 0.3338, 0.0539], ["C", 0.1667, 0.5, 0.0683], ["C", 0.3333, 0.8333, 0.0683], ["C", 0.1667, 1.0, 0.0683], ["C", 0.3333, 0.3333, 0.0683], ["C", 0.5, 0.6667, 0.0683], ["C", 0.5, 0.1667, 0.0683], ["C", 0.6667, 0.5, 0.0683], ["C", 0.8333, 0.8333, 0.0683], ["C", 0.6667, 1.0, 0.0683], ["C", 0.8333, 0.3333, 0.0683], ["C", 0.0, 0.6667, 0.0683], ["C", 0.0, 0.1667, 0.0683], ["Si", 0.1667, 0.5, 0.1095], ["Si", 0.3333, 0.8333, 0.1095], ["Si", 0.1667, 1.0, 0.1095], ["Si", 0.3333, 0.3333, 0.1095], ["Si", 0.5, 0.6667, 0.1095], ["Si", 0.5, 0.1667, 0.1095], ["Si", 0.6667, 0.5, 0.1095], ["Si", 0.8333, 0.8333, 0.1095], ["Si", 0.6667, 1.0, 0.1095], ["Si", 0.8333, 0.3333, 0.1095], ["Si", 0.0, 0.6667, 0.1095], ["Si", 0.0, 0.1667, 0.1095], ["C", 0.1667, 0.6667, 0.1232], ["C", 0.3333, 0.0, 0.1232], ["C", 0.1667, 0.1667, 0.1232], ["C", 0.3333, 0.5, 0.1232], ["C", 0.5, 0.8333, 0.1232], ["C", 0.5, 0.3333, 0.1232], ["C", 0.6667, 0.6667, 0.1232], ["C", 0.8333, 0.0, 0.1232], ["C", 0.6667, 0.1667, 0.1232], ["C", 0.8333, 0.5, 0.1232], ["C", 0.0, 0.8333, 0.1232], ["C", 0.0, 0.3333, 0.1232], ["Si", 0.1667, 0.6667, 0.1643], ["Si", 0.3333, 0.0, 0.1643], ["Si", 0.1667, 0.1667, 0.1643], ["Si", 0.3333, 0.5, 0.1643], ["Si", 0.5, 0.8333, 0.1643], ["Si", 0.5, 0.3333, 0.1643], ["Si", 0.6667, 0.6667, 0.1643], ["Si", 0.8333, 0.0, 0.1643], ["Si", 0.6667, 0.1667, 0.1643], ["Si", 0.8333, 0.5, 0.1643], ["Si", 0.0, 0.8333, 0.1643], ["Si", 0.0, 0.3333, 0.1643], ["C", 1.0, 0.5, 0.1778], ["C", 0.1667, 0.8333, 0.1778], ["C", 0.0, 0.0, 0.1778], ["C", 0.1667, 0.3333, 0.1778], ["C", 0.3333, 0.6667, 0.1778], ["C", 0.3333, 0.1667, 0.1778], ["C", 0.5, 0.5, 0.1778], ["C", 0.6667, 0.8333, 0.1778], ["C", 0.5, 1.0, 0.1778], ["C", 0.6667, 0.3333, 0.1778], ["C", 0.8333, 0.6667, 0.1778], ["C", 0.8333, 0.1667, 0.1778], ["Si", 1.0, 0.5, 0.219], ["Si", 0.1667, 0.8333, 0.219], ["Si", 0.0, 0.0, 0.219], ["Si", 0.1667, 0.3333, 0.219], ["Si", 0.3333, 0.6667, 0.219], ["Si", 0.3333, 0.1667, 0.219], ["Si", 0.5, 0.5, 0.219], ["Si", 0.6667, 0.8333, 0.219], ["Si", 0.5, 1.0, 0.219], ["Si", 0.6667, 0.3333, 0.219], ["Si", 0.8333, 0.6667, 0.219], ["Si", 0.8333, 0.1667, 0.219], ["C", 0.1667, 0.6667, 0.2327], ["C", 0.3333, 0.0, 0.2327], ["C", 0.1667, 0.1667, 0.2327], ["C", 0.3333, 0.5, 0.2327], ["C", 0.5, 0.8333, 0.2327], ["C", 0.5, 0.3333, 0.2327], ["C", 0.6667, 0.6667, 0.2327], ["C", 0.8333, 0.0, 0.2327], ["C", 0.6667, 0.1667, 0.2327], ["C", 0.8333, 0.5, 0.2327], ["C", 0.0, 0.8333, 0.2327], ["C", 0.0, 0.3333, 0.2327], ["H", 0.1667, 0.6667, 0.256], ["H", 0.3333, 0.0, 0.256], ["H", 0.1667, 0.1667, 0.256], ["H", 0.3333, 0.5, 0.256], ["H", 0.5, 0.8333, 0.256], ["H", 0.5, 0.3333, 0.256], ["H", 0.6667, 0.6667, 0.256], ["H", 0.8333, 0.0, 0.256], ["H", 0.6667, 0.1667, 0.256], ["H", 0.8333, 0.5, 0.256], ["H", 0.0, 0.8333, 0.256], ["H", 0.0, 0.3333, 0.256], ["Si", 0.2787, 0.8258, 0.9454], ["Si", 0.0244, 0.5058, 0.6654], ["O", 0.6656, 0.8679, 0.9659], ["Si", 0.0977, 0.8185, 0.6681], ["O", 0.9698, 0.8631, 0.6733], ["O", 0.8167, 0.3018, 0.898], ["O", 0.1437, 0.4783, 0.6815], ["O", 0.653, 0.9967, 0.92], ["O", 0.4974, 0.8249, 0.6814], ["O", 0.0519, 0.3739, 0.8114], ["O", 0.4289, 0.0554, 0.7283], ["O", 0.8583, 0.7801, 0.7515], ["O", 0.3126, 0.0927, 0.8105], ["O", 0.6208, 0.2848, 0.6316], ["O", 0.1903, 0.3274, 0.7239], ["O", 0.6016, 0.6732, 0.6644], ["P", 0.0279, 0.8122, 0.8432], ["O", 0.8487, 0.1811, 0.6328], ["O", 0.3873, 0.5911, 0.7096], ["O", 0.013, 0.28, 0.8651], ["P", 0.964, 0.9963, 0.6616], ["O", 0.7666, 0.5731, 0.814], ["O", 0.1341, 0.9679, 0.857], ["O", 0.1834, 0.1064, 0.9245], ["Si", 0.7947, 0.4448, 0.8974], ["O", 0.8949, 0.0203, 0.7336], ["O", 0.1598, 0.8329, 0.9666], ["O", 0.6833, 0.4727, 0.9171], ["O", 0.5915, 0.2923, 0.7994], ["O", 0.6507, 0.4963, 0.7644], ["Si", 0.725, 0.449, 0.7903], ["O", 0.6588, 0.4751, 0.6743], ["Si", 0.4729, 0.1961, 0.8235], ["O", 0.3129, 0.1871, 0.6303], ["P", 0.7867, 0.8612, 0.7444], ["O", 0.6934, 0.0957, 0.7414], ["O", 0.6718, 0.35, 0.9663], ["O", 0.9041, 0.2216, 0.7019], ["O", 0.9894, 0.0137, 0.9645], ["O", 0.4305, 0.1506, 0.6763], ["P", 0.3463, 0.0664, 0.7046], ["O", 0.4507, 0.239, 0.9136], ["O", 0.6728, 0.7972, 0.7183], ["O", 0.9453, 0.5725, 0.9105], ["O", 0.9691, 0.158, 0.9169], ["O", 0.1531, 0.2947, 0.9618], ["O", 0.6538, 0.1192, 0.6737], ["P", 0.246, 0.2357, 0.7405], ["O", 0.6556, 0.9407, 0.8358], ["O", 0.0311, 0.8841, 0.812], ["O", 0.5443, 0.1037, 0.8372], ["O", 0.7575, 0.4731, 0.8651], ["O", 0.6536, 0.8659, 0.6286], ["O", 0.7878, 0.6517, 0.6324], ["Si", 0.6706, 0.4889, 0.951], ["O", 0.6993, 0.889, 0.7691], ["O", 0.1658, 0.3242, 0.6291], ["Si", 0.9636, 0.286, 0.898], ["Si", 0.2403, 0.2594, 0.6504], ["Si", 0.9112, 0.3135, 0.7906], ["O", 0.3462, 0.7423, 0.9656], ["O", 0.0239, 0.5183, 0.9625], ["Si", 0.8269, 0.1958, 0.6696], ["O", 0.2247, 0.9203, 0.6909], ["O", 0.4767, 0.0054, 0.6313], ["O", 0.0511, 0.5269, 0.6305], ["O", 0.8623, 0.4316, 0.7827], ["O", 0.089, 0.431, 0.9137], ["O", 0.5805, 0.5781, 0.85], ["O", 0.4448, 0.4391, 0.8002], ["O", 0.1585, 0.1502, 0.7648], ["O", 0.4631, 0.8334, 0.7394], ["Si", 0.1148, 0.3153, 0.8369], ["O", 0.5369, 0.9853, 0.7907], ["Si", 0.1549, 0.0464, 0.8237], ["O", 0.4481, 0.2997, 0.8459], ["O", 0.8393, 0.0109, 0.6712], ["Si", 0.863, 0.1558, 0.7339], ["P", 0.6323, 0.0444, 0.8198], ["O", 0.15, 0.8431, 0.634], ["Si", 0.2588, 0.4464, 0.6973], ["O", 0.1128, 0.17, 0.8257], ["P", 0.501, 0.4863, 0.7685], ["Si", 0.4377, 0.4416, 0.8363], ["Si", 0.0671, 0.5562, 0.9276], ["P", 0.3378, 0.1278, 0.9314], ["O", 0.2097, 0.7083, 0.9204], ["O", 0.8094, 0.6383, 0.9643], ["O", 0.8703, 0.7596, 0.8562], ["Si", 0.505, 0.7584, 0.7138], ["O", 0.8686, 0.3683, 0.6678], ["O", 0.1098, 0.1312, 0.6698], ["O", 0.0683, 0.7003, 0.8443], ["O", 0.4903, 0.6116, 0.7599], ["O", 0.3489, 0.1621, 0.9653], ["O", 0.262, 0.1478, 0.7141], ["P", 0.6652, 0.0035, 0.9513], ["Si", 0.5272, 0.7658, 0.6517], ["O", 0.2854, 0.4311, 0.8442], ["O", 0.9765, 0.9874, 0.6284], ["Si", 0.5894, 0.9516, 0.7601], ["O", 0.3386, 0.9812, 0.9287], ["O", 0.4089, 0.3463, 0.7484], ["Si", 0.5473, 0.1454, 0.6537], ["O", 0.8033, 0.1404, 0.9654], ["O", 0.5183, 0.4859, 0.6288], ["O", 0.3781, 0.679, 0.6321], ["O", 0.5279, 0.4947, 0.9631], ["O", 0.7769, 0.1798, 0.8083], ["P", 0.6446, 0.5642, 0.6523], ["O", 0.3281, 0.3806, 0.6743], ["Si", 0.0721, 0.1472, 0.9413], ["O", 0.0371, 0.6546, 0.6775], ["O", 0.9505, 0.2672, 0.76], ["O", 0.5361, 0.0131, 0.9671], ["Si", 0.7417, 0.5962, 0.8476]]}, "structure_after_r2scan": {"lattice_angstrom": [[9.228, 5.328, 0.0], [-9.228, 5.328, 0.0], [0.0, 0.0, 45.989]], "sites_fractional": [["Si", 0.0077, 0.5033, 0.597], ["Si", 0.1632, 0.8338, 0.5978], ["Si", 0.9947, 0.9971, 0.5933], ["Si", 0.1648, 0.3321, 0.5942], ["Si", 0.3406, 0.6687, 0.5969], ["Si", 0.3285, 0.1692, 0.5948], ["Si", 0.5028, 0.4975, 0.5937], ["Si", 0.6643, 0.8408, 0.5941], ["Si", 0.4953, 0.0004, 0.5957], ["Si", 0.6593, 0.3224, 0.5969], ["Si", 0.8243, 0.6636, 0.5965], ["Si", 0.8367, 0.1695, 0.5978], ["C", 0.1717, 0.6714, 0.5835], ["C", 0.3281, 0.0006, 0.583], ["C", 0.1619, 0.1643, 0.5808], ["C", 0.3345, 0.4995, 0.5825], ["C", 0.4967, 0.8357, 0.5812], ["C", 0.499, 0.3301, 0.5811], ["C", 0.6643, 0.67, 0.5817], ["C", 0.8327, 0.0031, 0.5816], ["C", 0.6671, 0.1634, 0.5826], ["C", 0.8312, 0.4969, 0.5853], ["C", 0.9953, 0.8284, 0.5829], ["C", 0.9999, 0.3351, 0.5823], ["Si", 0.1684, 0.6682, 0.5419], ["Si", 0.332, 0.9997, 0.5415], ["Si", 0.1658, 0.1661, 0.5404], ["Si", 0.3336, 0.5003, 0.5412], ["Si", 0.4989, 0.8338, 0.5408], ["Si", 0.4999, 0.3321, 0.5407], ["Si", 0.6664, 0.6675, 0.5408], ["Si", 0.833, 0.0012, 0.5408], ["Si", 0.6672, 0.1659, 0.5415], ["Si", 0.8328, 0.4989, 0.5423], ["Si", 0.999, 0.8316, 0.5414], ["Si", 0.9994, 0.3333, 0.5413], ["C", 0.1667, 0.5, 0.5276], ["C", 0.3333, 0.8333, 0.5276], ["C", 0.1667, 1.0, 0.5276], ["C", 0.3333, 0.3333, 0.5276], ["C", 0.5, 0.6667, 0.5276], ["C", 0.5, 0.1667, 0.5276], ["C", 0.6667, 0.5, 0.5276], ["C", 0.8333, 0.8333, 0.5276], ["C", 0.6667, 1.0, 0.5276], ["C", 0.8333, 0.3333, 0.5276], ["C", 0.0, 0.6667, 0.5276], ["C", 0.0, 0.1667, 0.5276], ["Si", 0.1667, 0.5, 0.4864], ["Si", 0.3333, 0.8333, 0.4864], ["Si", 0.1667, 1.0, 0.4864], ["Si", 0.3333, 0.3333, 0.4864], ["Si", 0.5, 0.6667, 0.4864], ["Si", 0.5, 0.1667, 0.4864], ["Si", 0.6667, 0.5, 0.4864], ["Si", 0.8333, 0.8333, 0.4864], ["Si", 0.6667, 1.0, 0.4864], ["Si", 0.8333, 0.3333, 0.4864], ["Si", 0.0, 0.6667, 0.4864], ["Si", 0.0, 0.1667, 0.4864], ["C", 0.1667, 0.6667, 0.4727], ["C", 0.3333, 0.0, 0.4727], ["C", 0.1667, 0.1667, 0.4727], ["C", 0.3333, 0.5, 0.4727], ["C", 0.5, 0.8333, 0.4727], ["C", 0.5, 0.3333, 0.4727], ["C", 0.6667, 0.6667, 0.4727], ["C", 0.8333, 0.0, 0.4727], ["C", 0.6667, 0.1667, 0.4727], ["C", 0.8333, 0.5, 0.4727], ["C", 0.0, 0.8333, 0.4727], ["C", 0.0, 0.3333, 0.4727], ["Si", 0.1667, 0.6667, 0.4316], ["Si", 0.3333, 0.0, 0.4316], ["Si", 0.1667, 0.1667, 0.4316], ["Si", 0.3333, 0.5, 0.4316], ["Si", 0.5, 0.8333, 0.4316], ["Si", 0.5, 0.3333, 0.4316], ["Si", 0.6667, 0.6667, 0.4316], ["Si", 0.8333, 0.0, 0.4316], ["Si", 0.6667, 0.1667, 0.4316], ["Si", 0.8333, 0.5, 0.4316], ["Si", 0.0, 0.8333, 0.4316], ["Si", 0.0, 0.3333, 0.4316], ["C", 1.0, 0.5, 0.4181], ["C", 0.1667, 0.8333, 0.4181], ["C", 0.0, 0.0, 0.4181], ["C", 0.1667, 0.3333, 0.4181], ["C", 0.3333, 0.6667, 0.4181], ["C", 0.3333, 0.1667, 0.4181], ["C", 0.5, 0.5, 0.4181], ["C", 0.6667, 0.8333, 0.4181], ["C", 0.5, 1.0, 0.4181], ["C", 0.6667, 0.3333, 0.4181], ["C", 0.8333, 0.6667, 0.4181], ["C", 0.8333, 0.1667, 0.4181], ["Si", 1.0, 0.5, 0.3769], ["Si", 0.1667, 0.8333, 0.3769], ["Si", 0.0, 0.0, 0.3769], ["Si", 0.1667, 0.3333, 0.3769], ["Si", 0.3333, 0.6667, 0.3769], ["Si", 0.3333, 0.1667, 0.3769], ["Si", 0.5, 0.5, 0.3769], ["Si", 0.6667, 0.8333, 0.3769], ["Si", 0.5, 1.0, 0.3769], ["Si", 0.6667, 0.3333, 0.3769], ["Si", 0.8333, 0.6667, 0.3769], ["Si", 0.8333, 0.1667, 0.3769], ["C", 0.1667, 0.6667, 0.3632], ["C", 0.3333, 0.0, 0.3632], ["C", 0.1667, 0.1667, 0.3632], ["C", 0.3333, 0.5, 0.3632], ["C", 0.5, 0.8333, 0.3632], ["C", 0.5, 0.3333, 0.3632], ["C", 0.6667, 0.6667, 0.3632], ["C", 0.8333, 0.0, 0.3632], ["C", 0.6667, 0.1667, 0.3632], ["C", 0.8333, 0.5, 0.3632], ["C", 0.0, 0.8333, 0.3632], ["C", 0.0, 0.3333, 0.3632], ["H", 0.1667, 0.6667, 0.3399], ["H", 0.3333, 0.0, 0.3399], ["H", 0.1667, 0.1667, 0.3399], ["H", 0.3333, 0.5, 0.3399], ["H", 0.5, 0.8333, 0.3399], ["H", 0.5, 0.3333, 0.3399], ["H", 0.6667, 0.6667, 0.3399], ["H", 0.8333, 0.0, 0.3399], ["H", 0.6667, 0.1667, 0.3399], ["H", 0.8333, 0.5, 0.3399], ["H", 0.0, 0.8333, 0.3399], ["H", 0.0, 0.3333, 0.3399], ["Si", 0.0052, 0.5024, 0.9981], ["Si", 0.1632, 0.8315, 0.0017], ["Si", 0.9985, 0.0004, 0.0004], ["Si", 0.1655, 0.326, 0.9972], ["Si", 0.3358, 0.6805, 0.9991], ["Si", 0.3371, 0.1648, 0.0005], ["Si", 0.5029, 0.4994, 0.9983], ["Si", 0.6675, 0.8369, 0.0015], ["Si", 0.506, 0.0021, 0.0026], ["Si", 0.6691, 0.3347, 0.0017], ["Si", 0.8316, 0.6633, 0.9994], ["Si", 0.8307, 0.1641, 0.0011], ["C", 0.166, 0.6663, 0.0143], ["C", 0.3351, 0.9982, 0.0139], ["C", 0.1694, 0.1654, 0.0134], ["C", 0.333, 0.5026, 0.009], ["C", 0.5024, 0.8347, 0.0155], ["C", 0.5, 0.3336, 0.0141], ["C", 0.6664, 0.6677, 0.0129], ["C", 0.8345, 0.0009, 0.0149], ["C", 0.669, 0.1698, 0.0151], ["C", 0.8384, 0.5012, 0.0137], ["C", 0.9966, 0.8325, 0.0131], ["C", 0.0014, 0.3324, 0.0115], ["Si", 0.1662, 0.666, 0.0548], ["Si", 0.3338, 0.9997, 0.055], ["Si", 0.1672, 0.1666, 0.0545], ["Si", 0.3331, 0.5004, 0.0532], ["Si", 0.5, 0.8331, 0.0555], ["Si", 0.4996, 0.3335, 0.0548], ["Si", 0.6664, 0.6668, 0.0543], ["Si", 0.8336, 0.0001, 0.0552], ["Si", 0.6673, 0.1675, 0.0555], ["Si", 0.8351, 0.5005, 0.0545], ["Si", 0.9986, 0.8327, 0.0546], ["Si", 0.0002, 0.3332, 0.0538], ["C", 0.1667, 0.5, 0.0683], ["C", 0.3333, 0.8333, 0.0683], ["C", 0.1667, 1.0, 0.0683], ["C", 0.3333, 0.3333, 0.0683], ["C", 0.5, 0.6667, 0.0683], ["C", 0.5, 0.1667, 0.0683], ["C", 0.6667, 0.5, 0.0683], ["C", 0.8333, 0.8333, 0.0683], ["C", 0.6667, 1.0, 0.0683], ["C", 0.8333, 0.3333, 0.0683], ["C", 0.0, 0.6667, 0.0683], ["C", 0.0, 0.1667, 0.0683], ["Si", 0.1667, 0.5, 0.1095], ["Si", 0.3333, 0.8333, 0.1095], ["Si", 0.1667, 1.0, 0.1095], ["Si", 0.3333, 0.3333, 0.1095], ["Si", 0.5, 0.6667, 0.1095], ["Si", 0.5, 0.1667, 0.1095], ["Si", 0.6667, 0.5, 0.1095], ["Si", 0.8333, 0.8333, 0.1095], ["Si", 0.6667, 1.0, 0.1095], ["Si", 0.8333, 0.3333, 0.1095], ["Si", 0.0, 0.6667, 0.1095], ["Si", 0.0, 0.1667, 0.1095], ["C", 0.1667, 0.6667, 0.1232], ["C", 0.3333, 0.0, 0.1232], ["C", 0.1667, 0.1667, 0.1232], ["C", 0.3333, 0.5, 0.1232], ["C", 0.5, 0.8333, 0.1232], ["C", 0.5, 0.3333, 0.1232], ["C", 0.6667, 0.6667, 0.1232], ["C", 0.8333, 0.0, 0.1232], ["C", 0.6667, 0.1667, 0.1232], ["C", 0.8333, 0.5, 0.1232], ["C", 0.0, 0.8333, 0.1232], ["C", 0.0, 0.3333, 0.1232], ["Si", 0.1667, 0.6667, 0.1643], ["Si", 0.3333, 0.0, 0.1643], ["Si", 0.1667, 0.1667, 0.1643], ["Si", 0.3333, 0.5, 0.1643], ["Si", 0.5, 0.8333, 0.1643], ["Si", 0.5, 0.3333, 0.1643], ["Si", 0.6667, 0.6667, 0.1643], ["Si", 0.8333, 0.0, 0.1643], ["Si", 0.6667, 0.1667, 0.1643], ["Si", 0.8333, 0.5, 0.1643], ["Si", 0.0, 0.8333, 0.1643], ["Si", 0.0, 0.3333, 0.1643], ["C", 1.0, 0.5, 0.1778], ["C", 0.1667, 0.8333, 0.1778], ["C", 0.0, 0.0, 0.1778], ["C", 0.1667, 0.3333, 0.1778], ["C", 0.3333, 0.6667, 0.1778], ["C", 0.3333, 0.1667, 0.1778], ["C", 0.5, 0.5, 0.1778], ["C", 0.6667, 0.8333, 0.1778], ["C", 0.5, 1.0, 0.1778], ["C", 0.6667, 0.3333, 0.1778], ["C", 0.8333, 0.6667, 0.1778], ["C", 0.8333, 0.1667, 0.1778], ["Si", 1.0, 0.5, 0.219], ["Si", 0.1667, 0.8333, 0.219], ["Si", 0.0, 0.0, 0.219], ["Si", 0.1667, 0.3333, 0.219], ["Si", 0.3333, 0.6667, 0.219], ["Si", 0.3333, 0.1667, 0.219], ["Si", 0.5, 0.5, 0.219], ["Si", 0.6667, 0.8333, 0.219], ["Si", 0.5, 1.0, 0.219], ["Si", 0.6667, 0.3333, 0.219], ["Si", 0.8333, 0.6667, 0.219], ["Si", 0.8333, 0.1667, 0.219], ["C", 0.1667, 0.6667, 0.2327], ["C", 0.3333, 0.0, 0.2327], ["C", 0.1667, 0.1667, 0.2327], ["C", 0.3333, 0.5, 0.2327], ["C", 0.5, 0.8333, 0.2327], ["C", 0.5, 0.3333, 0.2327], ["C", 0.6667, 0.6667, 0.2327], ["C", 0.8333, 0.0, 0.2327], ["C", 0.6667, 0.1667, 0.2327], ["C", 0.8333, 0.5, 0.2327], ["C", 0.0, 0.8333, 0.2327], ["C", 0.0, 0.3333, 0.2327], ["H", 0.1667, 0.6667, 0.256], ["H", 0.3333, 0.0, 0.256], ["H", 0.1667, 0.1667, 0.256], ["H", 0.3333, 0.5, 0.256], ["H", 0.5, 0.8333, 0.256], ["H", 0.5, 0.3333, 0.256], ["H", 0.6667, 0.6667, 0.256], ["H", 0.8333, 0.0, 0.256], ["H", 0.6667, 0.1667, 0.256], ["H", 0.8333, 0.5, 0.256], ["H", 0.0, 0.8333, 0.256], ["H", 0.0, 0.3333, 0.256], ["Si", 0.2734, 0.8179, 0.9453], ["Si", 0.0309, 0.502, 0.6658], ["O", 0.6642, 0.8644, 0.9659], ["Si", 0.1043, 0.8151, 0.6678], ["O", 0.9793, 0.8634, 0.6738], ["O", 0.8171, 0.2892, 0.8985], ["O", 0.1524, 0.4765, 0.6817], ["O", 0.6527, 0.993, 0.9201], ["O", 0.4996, 0.8193, 0.682], ["O", 0.058, 0.3538, 0.8121], ["O", 0.4379, 0.0479, 0.7274], ["O", 0.8638, 0.7626, 0.7489], ["O", 0.314, 0.0666, 0.8115], ["O", 0.6284, 0.2846, 0.6317], ["O", 0.1957, 0.3184, 0.7234], ["O", 0.6022, 0.6693, 0.6643], ["P", 0.0259, 0.7871, 0.8433], ["O", 0.8539, 0.1793, 0.6329], ["O", 0.3936, 0.5842, 0.7109], ["O", 0.0162, 0.2627, 0.8658], ["P", 0.9716, 0.9951, 0.6618], ["O", 0.7656, 0.5457, 0.8141], ["O", 0.1336, 0.9409, 0.8575], ["O", 0.1821, 0.0995, 0.9248], ["Si", 0.792, 0.4304, 0.8979], ["O", 0.9038, 0.0075, 0.7325], ["O", 0.1557, 0.8266, 0.9665], ["O", 0.6822, 0.4633, 0.9171], ["O", 0.5918, 0.2661, 0.7983], ["O", 0.6567, 0.4749, 0.7641], ["Si", 0.7268, 0.4237, 0.7901], ["O", 0.6698, 0.4793, 0.6743], ["Si", 0.4764, 0.1732, 0.8232], ["O", 0.317, 0.186, 0.6302], ["P", 0.7954, 0.8479, 0.7432], ["O", 0.7023, 0.0818, 0.7428], ["O", 0.6719, 0.3473, 0.9664], ["O", 0.9088, 0.2133, 0.7026], ["O", 0.9899, 0.0081, 0.9651], ["O", 0.4401, 0.1512, 0.6762], ["P", 0.3557, 0.0616, 0.7039], ["O", 0.4483, 0.2312, 0.9132], ["O", 0.6786, 0.7891, 0.7175], ["O", 0.9421, 0.5596, 0.9108], ["O", 0.9669, 0.1484, 0.9178], ["O", 0.1523, 0.2889, 0.962], ["O", 0.6597, 0.1144, 0.6736], ["P", 0.2536, 0.228, 0.7399], ["O", 0.6676, 0.9275, 0.8382], ["O", 0.0334, 0.8614, 0.8122], ["O", 0.5513, 0.0861, 0.8378], ["O", 0.7539, 0.4523, 0.8654], ["O", 0.6555, 0.8639, 0.6289], ["O", 0.7931, 0.6561, 0.6324], ["Si", 0.6706, 0.4855, 0.9508], ["O", 0.7138, 0.8756, 0.769], ["O", 0.1699, 0.3233, 0.6295], ["Si", 0.9643, 0.2748, 0.8981], ["Si", 0.2459, 0.2591, 0.6503], ["Si", 0.9179, 0.2938, 0.7913], ["O", 0.3449, 0.7405, 0.9657], ["O", 0.0261, 0.5123, 0.9626], ["Si", 0.8332, 0.1902, 0.67], ["O", 0.2367, 0.9171, 0.6894], ["O", 0.4812, 0.0048, 0.6312], ["O", 0.0534, 0.5226, 0.6308], ["O", 0.8663, 0.4093, 0.783], ["O", 0.0894, 0.4219, 0.9134], ["O", 0.5803, 0.5585, 0.8491], ["O", 0.4465, 0.4155, 0.7994], ["O", 0.1691, 0.1438, 0.7645], ["O", 0.4719, 0.8231, 0.7407], ["Si", 0.1175, 0.2926, 0.8376], ["O", 0.5467, 0.9631, 0.7923], ["Si", 0.1567, 0.0221, 0.8247], ["O", 0.454, 0.2798, 0.8452], ["O", 0.8451, 0.0075, 0.671], ["Si", 0.8711, 0.1427, 0.7343], ["P", 0.6414, 0.0266, 0.8213], ["O", 0.1521, 0.839, 0.6337], ["Si", 0.266, 0.4419, 0.6976], ["O", 0.1136, 0.1453, 0.8268], ["P", 0.5102, 0.4719, 0.7683], ["Si", 0.4398, 0.4193, 0.8355], ["Si", 0.0659, 0.546, 0.9275], ["P", 0.3368, 0.1216, 0.9314], ["O", 0.2064, 0.6999, 0.9204], ["O", 0.8088, 0.6349, 0.9643], ["O", 0.8684, 0.7378, 0.8556], ["Si", 0.5111, 0.7521, 0.7139], ["O", 0.8766, 0.3635, 0.6691], ["O", 0.1156, 0.1315, 0.6699], ["O", 0.0627, 0.6728, 0.8446], ["O", 0.5077, 0.603, 0.7612], ["O", 0.3496, 0.158, 0.9652], ["O", 0.2678, 0.1386, 0.7135], ["P", 0.6645, 0.0001, 0.9513], ["Si", 0.5292, 0.763, 0.6518], ["O", 0.2881, 0.4069, 0.8444], ["O", 0.9827, 0.9853, 0.6286], ["Si", 0.6012, 0.9363, 0.7614], ["O", 0.3362, 0.9743, 0.9289], ["O", 0.4169, 0.3395, 0.7466], ["Si", 0.5557, 0.1445, 0.6535], ["O", 0.8027, 0.1369, 0.9653], ["O", 0.5257, 0.4838, 0.6288], ["O", 0.3804, 0.6773, 0.6322], ["O", 0.5283, 0.4915, 0.9631], ["O", 0.7843, 0.1614, 0.8092], ["P", 0.6509, 0.5648, 0.6522], ["O", 0.3366, 0.3792, 0.6742], ["Si", 0.0719, 0.1405, 0.9419], ["O", 0.0431, 0.6514, 0.6775], ["O", 0.9601, 0.2494, 0.7608], ["O", 0.5361, 0.0107, 0.967], ["Si", 0.7401, 0.5743, 0.8472]]}, "definitions": "The barrier for holes is the channel's valence edge less the insulator's, and that for electrons is the insulator's conduction edge less the channel's. By our own rule, the glass's valence edge passes over one filled level for every 20 anions, which in oxides usually puts it 0.2 to 0.7 eV under the highest, and with nitrogen can put it further. Its conduction edge passes over up to as many empty levels that are spread over fewer than ten atoms.", "run_times": ["r²SCAN and HSE06 on the channel's crystal (8 atoms): 8 s on 16 vCPUs (Intel Xeon).", "melt, quench and vibrations of the glass with PET-MAD, 6 runs (107 atoms): 1,689 to 2,292 s each on 4 vCPUs (AMD EPYC).", "r²SCAN relaxation of the glass in the DFT code, 6 runs (107 atoms): 137 to 376 s each on 16 vCPUs (AMD EPYC).", "levels of the glass in the DFT code, once with HSE06 and twice with dielectric-dependent PBE0, 6 runs (107 atoms): 205 to 397 s each on 16 vCPUs (AMD EPYC, Intel Xeon).", "melt and quench of the insulator on the channel with PET-MAD, 10 runs (284 atoms): 713 to 10,045 s each on 16 vCPUs (AMD EPYC, Intel Xeon).", "r²SCAN relaxation of the stack in the DFT code, 10 runs (380 atoms): 140 to 341 s each on 16 vCPUs (AMD EPYC, Intel Xeon)."]}